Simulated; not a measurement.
{"formula": "Hf2N2S", "space_group": "P6_3/mmc", "property": "lattice thermal conductivity", "of": {"temperature_K": 300}, "method": {"name": "the phonons' Boltzmann equation with three-phonon, four-phonon and isotope scattering, and wave-like tunnelling between branches, on forces from r²SCAN", "program": "The DFT code, phono3py 4.13 and FourPhonon 1.3, with our own scripts for the force constants", "known_error": "In our test of r²SCAN near 300 K on 44 crystals that are bonded in three dimensions, it lay typically 13% above single crystals' measured values and 50% above polycrystals', and one in ten was off by a factor of 2."}, "notes": ["The conductivity is a mean over directions, for the perfect lattice as it is at 0 K, whether or not that survives to this temperature.", "The force constants were fitted to the forces in 68 randomly displaced supercells, with Born charges found by perturbation theory with r²SCAN.", "The strongest bonds set the cubic forces' share, which says little of a loosely held atom.", "The carriers' medians are weighted by the heat that each mode carries, and that of the free path needn't be the product of the other two. These medians follow whichever modes still carry the heat, so more scattering can raise them.", "Branches are counted from the lowest at each wavevector.", "The phonons' mesh has 1,125 wavevectors, and a listed mode's share of the heat is that of all its equivalent wavevectors together. The modes nearest Γ also stand for the longer waves that the mesh misses, so their shares, and those of the lowest frequencies, depend on the mesh.", "The grains' walls are taken to scatter every phonon. The values by axis within one grain include tunnelling.", "The crystal is taken as perfectly ordered, and any mixing of its elements on one kind of site, as in a solid solution, would usually lower the conductivity, and greatly if their masses differ widely.", "Wavevectors q are in the reciprocal axes of the conventional cell.", "The values leave out spin–orbit coupling.", "The remaining notes are on the crystal's structure and ground state.", "The gap in r²SCAN is typically 20 to 30% too narrow, by our tests."], "values": {"conductivity_W_per_m_K": 19, "conductivity_by_axis_W_per_m_K": {"a": 22, "b": 22, "c": 11}, "isotopically_pure_conductivity_W_per_m_K": 19, "conductivity_in_100_nm_grains_W_per_m_K": 11, "conductivity_by_axis_within_one_100_nm_grain_W_per_m_K": {"a": 14, "b": 14, "c": 5.3}, "frequency_below_which_heat_is_carried_in_100_nm_grains_cm-1": {"50%": 101, "90%": 209}, "percent_of_heat_by_the_lowest_three_branches_in_100_nm_grains": 41, "lattice_thermal_diffusivity_mm2_per_s": 8.2, "isochoric_heat_capacity_MJ_per_m3_K": 2.28, "heat_carriers": {"median_free_path_nm": 48, "median_speed_km_per_s": 2.5, "median_lifetime_ps": 19, "percent_of_heat_capacity_that_carries_half_the_heat": 3.3}, "frequency_below_which_heat_is_carried_cm-1": {"50%": 81, "90%": 181}, "percent_of_heat_by_frequency_cm-1": {"0 to 25": 4, "25 to 50": 25, "50 to 75": 16, "75 to 100": 19, "100 to 125": 13, "125 to 150": 7, "150 to 175": 5, "175 to 200": 4, "200 to 225": 2, "225 to 250": 1, "over 250": 5}, "percent_of_heat_by_branch": {"1": 17, "2": 15, "3": 22, "4": 9, "5": 9, "6": 6, "7 to 30": 22}, "modes_that_carry_the_most_heat": [{"branch": 3, "at": "q = (1/15, 0, 0)", "equivalent_wavevectors": 6, "frequency_cm-1": 39, "speed_km_per_s": 5.4, "lifetime_ps": 110, "percent_of_heat": 5.2}, {"branch": 3, "at": "q = (0, 0, 1/5)", "equivalent_wavevectors": 2, "frequency_cm-1": 28, "speed_km_per_s": 5.3, "lifetime_ps": 390, "percent_of_heat": 4.4}, {"branch": 2, "at": "q = (1/15, 0, 1/5)", "equivalent_wavevectors": 12, "frequency_cm-1": 28, "speed_km_per_s": 3.1, "lifetime_ps": 140, "percent_of_heat": 3.5}, {"branch": 3, "at": "q = (1/15, 0, 1/5)", "equivalent_wavevectors": 12, "frequency_cm-1": 46, "speed_km_per_s": 5.0, "lifetime_ps": 45, "percent_of_heat": 3.1}, {"branch": 1, "at": "q = (1/15, 0, 0)", "equivalent_wavevectors": 6, "frequency_cm-1": 18, "speed_km_per_s": 2.5, "lifetime_ps": 220, "percent_of_heat": 2.2}, {"branch": 2, "at": "q = (1/15, 0, 2/5)", "equivalent_wavevectors": 12, "frequency_cm-1": 39, "speed_km_per_s": 3.1, "lifetime_ps": 81, "percent_of_heat": 1.6}, {"branch": 5, "at": "q = (1/15, 1/15, 1/5)", "equivalent_wavevectors": 12, "frequency_cm-1": 70, "speed_km_per_s": 4.8, "lifetime_ps": 27, "percent_of_heat": 1.4}, {"branch": 4, "at": "q = (1/15, 1/15, 0)", "equivalent_wavevectors": 6, "frequency_cm-1": 67, "speed_km_per_s": 5.1, "lifetime_ps": 38, "percent_of_heat": 1.1}], "heat_capacity_weighted_anharmonic_linewidth_percent_of_frequency": 0.73, "cubic_forces_at_classical_thermal_displacements_percent_of_harmonic": 13, "four_phonon_percent_of_heat_carrying_phonons_scattering": 4, "tunnelling_percent_of_conductivity": 0}, "structure": {"cell": {"a": 3.581, "c": 12.791}, "sites": [["Hf", "4f", "1/3", "2/3", 0.1021], ["N", "4f", "1/3", "2/3", 0.5678], ["S", "2b", 0, 0, 0.25]], "relaxed_in": "r²SCAN", "starting_structure": "a calculated one from the Open Quantum Materials Database"}, "ground_state": {"method": "r²SCAN", "program": "dft", "energy_above_hull_meV_per_atom": 0, "magnetic_order": "none"}, "notes_on_the_results": {"notes": ["The conductivity would be 4% higher without four-phonon scattering, and 4% lower in the relaxation-time approximation.", "Our own correction for the longest sound waves, which phono3py's mesh samples poorly, gives 8% of the conductivity.", "By the fitted force constants, the lowest optical mode at Γ is 51 cm⁻¹, moving the atoms mostly perpendicular to c, with 94% of its kinetic energy on Hf; and the lowest mode of the waves that double the cell, at A, is 35 cm⁻¹, moving the atoms mostly perpendicular to c, with 89% of its kinetic energy on Hf. Under 40 cm⁻¹ the fit can be off by tens of cm⁻¹, and can hide a weak instability. A mode can be low because its atoms are heavy, so these shares needn't show which atom is held most loosely.", "A separate calculation of its harmonic spectrum, by frozen waves, found no imaginary mode at its own wavevectors."]}, "run_times": {"this_property": ["Drawing of randomly displaced supercells: 1 s on 4 vCPUs (AMD EPYC).", "r²SCAN single point, 58 runs: from 8 s (50 atoms, 10 k-points) to 55 s (50 atoms, 24 k-points) on 16 vCPUs, summing to 20 min.", "r²SCAN single point, 14 runs (30 atoms): from 24 s (18 k-points) to 46 s (20 k-points) on 4 vCPUs (Intel Xeon), summing to 9.0 min.", "r²SCAN DFPT permittivity and Born charges with their ground state (10 atoms, 192 k-points, further k-points of its own for the field's response): 11 s on 16 vCPUs (AMD EPYC).", "phono3py and FourPhonon, phonon Boltzmann transport with three-phonon scattering and randomly sampled four-phonon processes, after a fit of force constants to given forces (10 atoms, 1,125 three-phonon q-points): 3.3 min on 16 vCPUs (AMD EPYC).", "Together these used 6.8 vCPU-hours."]}}